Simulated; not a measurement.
{"formula": "YCoAsH", "space_group": "P4/nmm", "property": "magnetic ground state among collinear orders", "method": {"name": "r²SCAN", "program": "dft", "known_error": "On metals of V to Ni other than oxides and halides in our tests, it told rightly whether a magnet has a net moment or is an antiferromagnet in 82 of 96, made strong magnets' net moments 14% too large on average, and gave moments to 13 of 22 that have no magnetic order. Its competing phases and elements may have used any of our builds. Put on one zero, their energies agreed within 0.13 meV per atom in nine of ten, but about one magnetic run in fifty ended in another state."}, "notes": ["The moments are spins alone, and a site's is that within a sphere whose radius is about 0.4 of its atom's shortest bond.", "The polarisation is averaged over about 0.1 eV.", "Moments that are too large can reverse the polarisation's sign, as they do in iron.", "In our tests r²SCAN made most magnetic metals' net moments too large, a few by over half. A weak moment can be several times too large, and even a large one may not be real.", "r²SCAN puts the magnetic metals Cr, Fe and Co too low in energy beside many of their compounds, so this crystal's energy above the hull may be too high."], "caution": "Some of these results are doubtful; see the notes after them.", "values": {"magnetic_order": "ferromagnetic", "kind_of_order_is_decided_in_this_method": false, "net_moment_μB_per_formula_unit": 0.8, "magnetisation_T": 0.17, "site_moments_μB": {"Co": 0.84}, "spin_polarisation_at_fermi_level_percent": 18, "list_of_orders": [{"order": "parallel spins", "energy_meV_per_magnetic_atom": 0}, {"order": "spins opposed in none of the Co–Co pairs at 2.77 Å, none at 3.91 Å and all at 7.26 Å", "energy_meV_per_magnetic_atom": 3.9}, {"order": "spins opposed in 1/4 of the Co–Co pairs at 2.77 Å, half at 3.91 Å and none at 7.26 Å", "energy_meV_per_magnetic_atom": 13.9}, {"order": "spins opposed in half of the Co–Co pairs at 2.77 Å, all at 3.91 Å and none at 7.26 Å", "energy_meV_per_magnetic_atom": 28}, {"order": "spins opposed in all of the Co–Co pairs at 2.77 Å, none at 3.91 Å and none at 7.26 Å (0.5 μB on Co)", "energy_meV_per_magnetic_atom": 143}]}, "structure": {"origin_choice": 2, "cell": {"a": 3.915, "c": 7.261}, "sites": [["Y", "2c", 0.25, 0.25, 0.3315], ["Co", "2a", 0.75, 0.25, 0], ["As", "2c", 0.25, 0.25, 0.8272], ["H", "2b", 0.75, 0.25, 0.5]], "relaxed_in": "r²SCAN", "starting_structure": "a calculated one, made by putting other elements into a structure from the Materials Project or the Crystallography Open Database and relaxing it with the learned potential PET-OMat"}, "ground_state": {"method": "r²SCAN", "program": "dft", "energy_above_hull_meV_per_atom": 73}, "notes_on_the_results": {"notes": ["By their coarse meshes of k-points, the list's energies can be several meV off.", "The magnetic order is undecided, since the lowest states are too close to rank with confidence. The values are for one of them.", "This is the lowest state found from ten collinear starts. The list's distances and energies, per Co, are from rougher runs with fewer k-points, on the structure relaxed from parallel spins. The list leaves out further states, from +35 up."]}}